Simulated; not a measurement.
{"formula": "C12H13N3O", "space_group": "P-1", "property": "orbital make-up of the electronic states", "method": {"name": "r²SCAN+rVV10, with Löwdin's projections of the states", "program": "our DFT code", "known_error": "In our tests on 61 crystals, our DFT code and VASP agreed within 0.05 eV on a centre and 1 point on a share nine times in ten, but another choice of orbitals often changes a share by 10 to 60% of itself, and typically moves a centre by 0.1 eV, or by 0.3 for an early metal's d and 0.7 for a metal's p."}, "notes": ["Our DFT code projects the states on free atoms' orbitals, made orthogonal by Löwdin's method, and our own script averages over energy, so counts and shares are approximate.", "A shell's centre is the mean energy of the middle 80% of its filled states, over all its element's atoms, and its marks are the means around their 10% and 90% points. Its count includes its share of the bonds, so a formally empty shell has one too.", "Energies are from the valence-band top, and states are counted down to −12 eV. A shell may have gaps between its marks, so its centre is a mean and needn't be a level. Weight in a distant band can pull a mark far out, and the centre too.", "The shares of the highest filled and the lowest empty state are means over any states that are degenerate with them. Those within 0.3 eV can differ, since a flatter band nearby can outweigh that state.", "The rest of the states lies in shells that aren't named, such as most elements' outer s, or in no orbital, as between the atoms.", "The remaining notes are on the crystal's structure and ground state.", "In a crystal of molecules, the gap in r²SCAN+rVV10 was typically 35 to 45% narrower than by G₀W₀ in our tests."], "caution": "Some of these results are doubtful; see the notes after them.", "structure": {"cell": {"a": 6.671, "b": 9.287, "c": 9.562, "alpha": 113.83, "beta": 105.97, "gamma": 90.15}, "sites": [["C", "2i", 0.054, 0.3275, 0.0806], ["C", "2i", 0.058, 0.0287, 0.3194], ["C", "2i", 0.0442, 0.7179, 0.535], ["C", "2i", 0.0617, 0.7686, 0.0938], ["C", "2i", 0.0812, 0.857, 0.6744], ["C", "2i", 0.1315, 0.302, 0.5938], ["C", "2i", 0.199, 0.0436, 0.9133], ["C", "2i", 0.2308, 0.0457, 0.4466], ["C", "2i", 0.2668, 0.1865, 0.5854], ["C", "2i", 0.2865, 0.3066, 0.1286], ["C", "2i", 0.3787, 0.3808, 0.3097], ["C", "2i", 0.4086, 0.3812, 0.0558], ["H", "2i", 0.0381, 0.4523, 0.1091], ["H", "2i", 0.0279, 0.7097, 0.8521], ["H", "2i", 0.1645, 0.4108, 0.7028], ["H", "2i", 0.1462, 0.6262, 0.5268], ["H", "2i", 0.2943, 0.3296, 0.3651], ["H", "2i", 0.3313, 0.9535, 0.4384], ["H", "2i", 0.343, 0.331, 0.9254], ["H", "2i", 0.3724, 0.5086, 0.3561], ["H", "2i", 0.4036, 0.2058, 0.6867], ["H", "2i", 0.4019, 0.5086, 0.103], ["H", "2i", 0.4509, 0.1093, 0.1092], ["H", "2i", 0.4277, 0.6413, 0.9162], ["H", "2i", 0.4568, 0.638, 0.6573], ["O", "2i", 0.2167, 0.7334, 0.1691], ["N", "2i", 0.0199, 0.0923, 0.8359], ["N", "2i", 0.2411, 0.9059, 0.8201], ["N", "2i", 0.3021, 0.1345, 0.0681]], "relaxed_in": "r²SCAN+rVV10", "starting_structure": "a measured one from the Crystallography Open Database"}, "values": {"filled_shells": {"C 2p": {"electrons_per_atom": 2.7, "centre_eV": -5.21, "lower_mark_eV": -9.2, "upper_mark_eV": -1.7}, "H 1s": {"electrons_per_atom": 0.7, "centre_eV": -5.52, "lower_mark_eV": -9.4, "upper_mark_eV": -3.5}, "O 2p": {"electrons_per_atom": 4.6, "centre_eV": -3.99, "lower_mark_eV": -7.2, "upper_mark_eV": -1.5}, "N 2p": {"electrons_per_atom": 3.5, "centre_eV": -5.2, "lower_mark_eV": -10.4, "upper_mark_eV": -1.1}}, "shares_within_0.3_eV_of_the_valence_band_top_percent": {"C 2p": 56, "N 2p": 40, "H 1s": 1, "the rest": 2}, "shares_within_0.3_eV_of_the_conduction_band_bottom_percent": {"C 2p": 65, "O 2p": 19, "N 2p": 6, "H 1s": 5, "the rest": 5}, "shares_of_the_highest_filled_state_percent": {"C 2p": 61, "N 2p": 37, "H 1s": 1, "the rest": 2}, "shares_of_the_lowest_empty_state_percent": {"C 2p": 65, "O 2p": 19, "N 2p": 5, "H 1s": 5, "the rest": 5}}, "ground_state": {"method": "r²SCAN+rVV10", "program": "our DFT code", "energy_above_hull_meV_per_atom": 144, "magnetic_order": "none"}, "notes_on_the_results": {"notes": ["What a shell has below the lowest energy that is counted, as in the 2s bands of N, O and F, is left out, so its count can be short. That limit may run through a band here, so the marks and centres of N 2p may depend on it.", "The remaining notes are on the crystal's structure and ground state.", "Its volume ends 7% smaller than in the measured structure from which it began. The calculation leaves out thermal and zero-point expansion."]}, "run_times": {"this_property": ["Our DFT code, r²SCAN+rVV10 single point with density of states (58 atoms, 36 k-points, 441-point k-mesh for the density of states): 1.8 min on 16 vCPUs (AMD EPYC)."]}}